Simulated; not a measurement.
{"formula": "HfO2", "crystal": "monoclinic HfO2", "space_group": "P2_1/c", "property": "how much a point defect lowers the lattice thermal conductivity", "of": {"defect": "Fe on Hf's site", "site": "4e (0.2237, 0.0417, 0.2922)", "charge": -1, "unpaired_electrons": 5, "guest's_distance_from_that_site_in_r²SCAN_Å": 0.1, "masses_amu": {"Fe": 55.8, "Hf": 178.5}, "1e20_per_cm3_as_percent_of_the_atoms": 0.11}, "series": ["Defects on Hf's site in monoclinic HfO2, at a charge of −1, as scatterers of heat", "Fe on Hf's site in monoclinic HfO2, at each charge, as a scatterer of heat", "Fe on Hf's site in different crystals, at a charge of −1, as a scatterer of heat"], "method": {"programs": "VASP 6.6.1 for the forces, phono3py 4.13 for three-phonon scattering and the Boltzmann equation, FourPhonon 1.3 for four-phonon scattering, and our own scripts for the sum over the three lowest branches, isotope scattering (by Tamura's formula), relaxations, force constants and T-matrix", "steps": ["The defect's spin and starting structure were taken from a separate search of ours in VASP, among several structures. By that search's energies in r²SCAN, set against HSE06's band edges, this is its stable charge for Fermi levels from 1.14 to 3.69 eV above the valence-band top, in a gap of 5.68 eV.", "It was relaxed in r²SCAN in supercells of 72 and 144 sites, and from r²SCAN's structure in HSE06 and in PBEsol in 72, each at that method's own lattice constants, in a uniform background charge, with its spin held. Its distances and stretching constants are given for the large supercell in r²SCAN, and for the small one in the other two. ", "In each of those, force constants were calculated for the guest and its first neighbours, and for any far-moved or spin-bearing atoms and their neighbours, by moves of ±0.02 Å, with symmetry used for equivalent atoms. In r²SCAN's small supercell that was done for the nearest 14 atoms, out to about the second neighbours, and every method takes the outer ones' part from there. HSE06 and PBEsol take the change from the small supercell to the large one from r²SCAN. Further out, to about 9 Å, the change in the force constants comes from the defect's strain and the pure crystal's third-order constants.", "Each phonon's rate of scattering is the T-matrix's, which holds to all orders for one defect in an endless crystal (after Mingo and others, 2010). It's averaged over the defect's orientations, multiplied by the concentration, and added to the phonon's other rates. A rate that is given for a frequency is a weighted mean over the phonons within about 12% of it, each scaled to it as the fourth power (or within about 20% and as the square, for the pure crystal's). So near a sharp resonance it can be far from the rate at that very frequency. Mass and bonds interfere, so their separate parts don't add up to the whole. A resonance here is a frequency at which one scattering channel's phase shift rises through an odd multiple of π/2, where that channel scatters as strongly as it can. It may be sharp or very broad, and is counted only if the shift goes on by at least 0.1π before it falls back. The shifts are found with the crystal's spectrum smoothed over about 0.2% of its highest frequency, so a resonance that needs a sharper feature of that spectrum, such as a flat band's edge, isn't counted. In 200 tests on coarser grids of frequencies and wavevectors, 96% gave the same result within 3%. In the others the lowest resonance moved by up to 60%, or was found on only one grid.", "The pure crystal was relaxed in each method, at 0 K and with no thermal expansion. HSE06's was relaxed in r²SCAN with the hybrid's change in the forces and stress added, as found in a supercell of 72 atoms.", "Its harmonic force constants come from moving each atom by ±0.02 Å, in r²SCAN in a supercell of 144 atoms. HSE06's and PBEsol's are those, plus the method's own difference from r²SCAN in 72 atoms. Each supercell has one k-point, away from Γ, and a cutoff of 420 eV. The dipoles' long-range part has VASP's Born charges in PBEsol, and the electronic permittivity in r²SCAN from our DFT code. It's multiplied by 1.03 in HSE06 and 0.92 in PBEsol, as fitted to their distant force constants.", "Its third- and fourth-order constants were fitted to the forces in small, randomly shaken supercells, in r²SCAN and in PBEsol. HSE06 has no fit of its own. It takes r²SCAN's, with the third order multiplied by 1.02, the ratio of the two methods' cubic forces in one shaken supercell.", "The conductivity is the lattice's alone, with three-phonon, four-phonon and natural isotope scattering, and is a mean over directions unless one is named. Relaxation times were summed over a mesh of 2,197 wavevectors, except in the three lowest branches, which our own script summed over 6,000 distinct ones that crowd towards Γ. There the three- and four-phonon rates are interpolated, with the three-phonon ones near Γ calculated on meshes two and four times as fine. For longer waves than were calculated, both are taken to fall as the square of the frequency. What the full solution of the Boltzmann equation adds to the relaxation times' result was taken from a mesh of 125 wavevectors, and the tunnelling between branches was added."], "known_error": "This method missed our pass mark against measurements at 300 K. For 11 impurities that give few free carriers, r²SCAN's added thermal resistivity is typically off by a factor of 1.6, either way, where the mark was 1.5. The worst three are off by 2.5 to 3, and the conductivity itself typically by 22%. Of 21 pairs of their samples that differ clearly, 15 are in the right order. A twelfth impurity gave no result. No oxide is in that check. It's much worse for dopants that give free carriers. For five in Si, 3C-SiC and GaN, the measured added resistivity is typically four times r²SCAN's, and can be far more, probably because the carriers' own scattering is left out. So these values aren't those of a crystal with that many free carriers. The change in the force constants is cut off beyond the nearest atoms, in every method alike. Against r²SCAN's own forces for a frozen sound wave, on ten dopants, that put the bonds' part of the scattering off by about 10% in the middle of the acoustic band, and by a typical factor of 1.5 (2.7 at worst) at the lowest frequencies tested, either way. Against published calculations of 12 defects, r²SCAN's added resistivity is within 40% for nine. For three shallow dopants it's about two to four times smaller than theirs, which we haven't explained."}, "results": {"r²SCAN": {"mean_conductivity_at_300_K_without_free_carriers_W_per_m_K": {"pure": 13.1, "1e17 per cm³": 13.1, "1e18 per cm³": 13.1, "1e19 per cm³": 12.9, "1e20 per cm³": 11.6, "1e21 per cm³": 7.13}, "defects_per_cm3_that_lower_it_by": {"a tenth": 8.7e+19, "half": "over 1e21"}, "with_1e20_defects_per_cm3": {"fall_at_300_K_percent": 11, "added_thermal_resistivity_at_300_K_m_K_per_kW": 9.7, "conductivity_at_300_K_with_part_of_the_scattering_W_per_m_K": {"the change of mass alone": 12.4, "the change of the bonds alone": 10.6}, "other_conductivities_W_per_m_K": {"along a, at 300 K": {"pure": 13.1, "with_defects": 11.6}, "along b, at 300 K": {"pure": 14.9, "with_defects": 13.1}, "across a and b, at 300 K": {"pure": 11.2, "with_defects": 10.1}, "at 200 K": {"pure": 21.7, "with_defects": 17.7}, "at 400 K": {"pure": 9.51, "with_defects": 8.76}, "at 600 K": {"pure": 6.32, "with_defects": 6.02}, "with boundaries that limit free paths to 20 nm, at 300 K": {"pure": 5.41, "with_defects": 4.99}, "with boundaries that limit free paths to 100 nm, at 300 K": {"pure": 8.42, "with_defects": 7.49}, "with boundaries that limit free paths to 1000 nm, at 300 K": {"pure": 11.4, "with_defects": 9.99}}, "below_which_half_of_the_heat_is_carried_by_relaxation_times_at_300_K": {"frequency_THz": {"pure": 2.3}, "free_path_nm": {"pure": 41}}, "mean_scattering_rates_of_phonons_at_300_K_per_ns": {"1.5 THz": {"by_the_defects": 3.3, "by_their_mass_alone": 0.5, "by_their_bonds_alone": 5.7, "in_the_pure_crystal": 40}, "2 THz": {"by_the_defects": 12, "by_their_mass_alone": 1.6, "by_their_bonds_alone": 58, "in_the_pure_crystal": 61}, "3 THz": {"by_the_defects": 31, "by_their_mass_alone": 9.9, "by_their_bonds_alone": 68, "in_the_pure_crystal": 120}, "4 THz": {"by_the_defects": 36, "by_their_mass_alone": 34, "by_their_bonds_alone": 47, "in_the_pure_crystal": 180}, "6 THz": {"by_the_defects": 41, "by_their_mass_alone": 48, "by_their_bonds_alone": 57, "in_the_pure_crystal": 330}, "8 THz": {"by_the_defects": 76, "by_their_mass_alone": 32, "by_their_bonds_alone": 62, "in_the_pure_crystal": 670}}}, "lowest_resonance": {"frequency_THz": 8.1}, "the_guest's_neighbours": [{"to": "2 O", "distance_Å": 1.96, "stretching_constant_eV_per_Å2": 4.4}, {"to": "1 O", "distance_Å": 2.08, "stretching_constant_eV_per_Å2": 1.6}, {"to": "1 O", "distance_Å": 2.15, "stretching_constant_eV_per_Å2": -0.5}, {"to": "1 O", "distance_Å": 2.21, "stretching_constant_eV_per_Å2": -0.8}, {"to": "1 O", "distance_Å": 2.29, "stretching_constant_eV_per_Å2": -2.0}, {"to": "1 O", "distance_Å": 2.41, "stretching_constant_eV_per_Å2": -2.2}], "Hf's_neighbours_in_the_pure_crystal": [{"to": "1 O", "distance_Å": 2.03, "stretching_constant_eV_per_Å2": 7.6}, {"to": "1 O", "distance_Å": 2.04, "stretching_constant_eV_per_Å2": 6.7}, {"to": "2 O", "distance_Å": 2.13, "stretching_constant_eV_per_Å2": 4.0}, {"to": "1 O", "distance_Å": 2.15, "stretching_constant_eV_per_Å2": 3.6}, {"to": "1 O", "distance_Å": 2.22, "stretching_constant_eV_per_Å2": 0.2}, {"to": "1 O", "distance_Å": 2.24, "stretching_constant_eV_per_Å2": 1.1}], "principal_stiffnesses_against_moving_that_atom_alone_eV_per_Å2": {"Fe": [10.3, 12.6, 12.9], "Hf in the pure crystal": [23.6, 24.7, 25.1]}}, "HSE06": {"mean_conductivity_at_300_K_without_free_carriers_W_per_m_K": {"pure": 13.0, "1e17 per cm³": 13.0, "1e18 per cm³": 13.0, "1e19 per cm³": 12.8, "1e20 per cm³": 11.4, "1e21 per cm³": 6.91}, "defects_per_cm3_that_lower_it_by": {"a tenth": 7.8e+19, "half": "over 1e21"}, "with_1e20_defects_per_cm3": {"fall_at_300_K_percent": 12, "added_thermal_resistivity_at_300_K_m_K_per_kW": 11, "conductivity_at_300_K_with_part_of_the_scattering_W_per_m_K": {"the change of mass alone": 12.4, "the change of the bonds alone": 10.5}, "other_conductivities_W_per_m_K": {"along a, at 300 K": {"pure": 13.2, "with_defects": 11.5}, "along b, at 300 K": {"pure": 14.6, "with_defects": 12.7}, "across a and b, at 300 K": {"pure": 11.4, "with_defects": 10.1}, "at 200 K": {"pure": 21.7, "with_defects": 17.3}, "at 400 K": {"pure": 9.49, "with_defects": 8.67}, "at 600 K": {"pure": 6.31, "with_defects": 5.98}, "with boundaries that limit free paths to 20 nm, at 300 K": {"pure": 5.4, "with_defects": 4.97}, "with boundaries that limit free paths to 100 nm, at 300 K": {"pure": 8.4, "with_defects": 7.4}, "with boundaries that limit free paths to 1000 nm, at 300 K": {"pure": 11.3, "with_defects": 9.84}}, "below_which_half_of_the_heat_is_carried_by_relaxation_times_at_300_K": {"frequency_THz": {"pure": 2.3}, "free_path_nm": {"pure": 41}}, "mean_scattering_rates_of_phonons_at_300_K_per_ns": {"1.5 THz": {"by_the_defects": 4.0, "by_their_mass_alone": 0.49, "by_their_bonds_alone": 8.0, "in_the_pure_crystal": 40}, "2 THz": {"by_the_defects": 16, "by_their_mass_alone": 1.6, "by_their_bonds_alone": 79, "in_the_pure_crystal": 61}, "3 THz": {"by_the_defects": 34, "by_their_mass_alone": 9.8, "by_their_bonds_alone": 66, "in_the_pure_crystal": 120}, "4 THz": {"by_the_defects": 35, "by_their_mass_alone": 33, "by_their_bonds_alone": 46, "in_the_pure_crystal": 190}, "6 THz": {"by_the_defects": 40, "by_their_mass_alone": 47, "by_their_bonds_alone": 55, "in_the_pure_crystal": 330}, "8 THz": {"by_the_defects": 78, "by_their_mass_alone": 31, "by_their_bonds_alone": 60, "in_the_pure_crystal": 670}}}, "lowest_resonance": {"frequency_THz": 7.5}, "the_guest's_neighbours": [{"to": "1 O", "distance_Å": 1.95, "stretching_constant_eV_per_Å2": 4.4}, {"to": "1 O", "distance_Å": 1.96, "stretching_constant_eV_per_Å2": 4.0}, {"to": "1 O", "distance_Å": 2.05, "stretching_constant_eV_per_Å2": 2.2}, {"to": "1 O", "distance_Å": 2.15, "stretching_constant_eV_per_Å2": -0.6}, {"to": "1 O", "distance_Å": 2.19, "stretching_constant_eV_per_Å2": -0.9}, {"to": "1 O", "distance_Å": 2.28, "stretching_constant_eV_per_Å2": -2.4}, {"to": "1 O", "distance_Å": 2.46, "stretching_constant_eV_per_Å2": -2.5}], "Hf's_neighbours_in_the_pure_crystal": [{"to": "1 O", "distance_Å": 2.03, "stretching_constant_eV_per_Å2": 7.2}, {"to": "1 O", "distance_Å": 2.04, "stretching_constant_eV_per_Å2": 6.5}, {"to": "2 O", "distance_Å": 2.12, "stretching_constant_eV_per_Å2": 4.0}, {"to": "1 O", "distance_Å": 2.15, "stretching_constant_eV_per_Å2": 3.6}, {"to": "1 O", "distance_Å": 2.22, "stretching_constant_eV_per_Å2": -0.2}, {"to": "1 O", "distance_Å": 2.23, "stretching_constant_eV_per_Å2": 1.0}], "principal_stiffnesses_against_moving_that_atom_alone_eV_per_Å2": {"Fe": [10.9, 12.7, 13.6], "Hf in the pure crystal": [24.0, 25.2, 25.5]}}, "PBEsol": {"mean_conductivity_at_300_K_without_free_carriers_W_per_m_K": {"pure": 13.2, "1e17 per cm³": 13.2, "1e18 per cm³": 13.2, "1e19 per cm³": 13.0, "1e20 per cm³": 11.8, "1e21 per cm³": 7.25}, "defects_per_cm3_that_lower_it_by": {"a tenth": 8.9e+19, "half": "over 1e21"}, "with_1e20_defects_per_cm3": {"fall_at_300_K_percent": 11, "added_thermal_resistivity_at_300_K_m_K_per_kW": 9.4, "conductivity_at_300_K_with_part_of_the_scattering_W_per_m_K": {"the change of mass alone": 12.5, "the change of the bonds alone": 10.7}, "other_conductivities_W_per_m_K": {"along a, at 300 K": {"pure": 13.0, "with_defects": 11.6}, "along b, at 300 K": {"pure": 15.4, "with_defects": 13.6}, "across a and b, at 300 K": {"pure": 11.3, "with_defects": 10.1}, "at 200 K": {"pure": 22.2, "with_defects": 18.2}, "at 400 K": {"pure": 9.56, "with_defects": 8.82}, "at 600 K": {"pure": 6.33, "with_defects": 6.04}, "with boundaries that limit free paths to 20 nm, at 300 K": {"pure": 5.37, "with_defects": 4.95}, "with boundaries that limit free paths to 100 nm, at 300 K": {"pure": 8.44, "with_defects": 7.51}, "with boundaries that limit free paths to 1000 nm, at 300 K": {"pure": 11.4, "with_defects": 10.1}}, "below_which_half_of_the_heat_is_carried_by_relaxation_times_at_300_K": {"frequency_THz": {"pure": 2.3}, "free_path_nm": {"pure": 42}}, "mean_scattering_rates_of_phonons_at_300_K_per_ns": {"1.5 THz": {"by_the_defects": 3.0, "by_their_mass_alone": 0.53, "by_their_bonds_alone": 4.4, "in_the_pure_crystal": 40}, "2 THz": {"by_the_defects": 11, "by_their_mass_alone": 1.7, "by_their_bonds_alone": 39, "in_the_pure_crystal": 60}, "3 THz": {"by_the_defects": 31, "by_their_mass_alone": 9.8, "by_their_bonds_alone": 72, "in_the_pure_crystal": 120}, "4 THz": {"by_the_defects": 38, "by_their_mass_alone": 34, "by_their_bonds_alone": 47, "in_the_pure_crystal": 180}, "6 THz": {"by_the_defects": 41, "by_their_mass_alone": 48, "by_their_bonds_alone": 58, "in_the_pure_crystal": 320}, "8 THz": {"by_the_defects": 74, "by_their_mass_alone": 36, "by_their_bonds_alone": 69, "in_the_pure_crystal": 670}}}, "lowest_resonance": {"frequency_THz": 7.9}, "the_guest's_neighbours": [{"to": "1 O", "distance_Å": 1.95, "stretching_constant_eV_per_Å2": 4.5}, {"to": "1 O", "distance_Å": 1.95, "stretching_constant_eV_per_Å2": 4.0}, {"to": "1 O", "distance_Å": 2.08, "stretching_constant_eV_per_Å2": 1.6}, {"to": "1 O", "distance_Å": 2.15, "stretching_constant_eV_per_Å2": -0.4}, {"to": "1 O", "distance_Å": 2.23, "stretching_constant_eV_per_Å2": -0.9}, {"to": "1 O", "distance_Å": 2.31, "stretching_constant_eV_per_Å2": -2.1}, {"to": "1 O", "distance_Å": 2.37, "stretching_constant_eV_per_Å2": -1.7}], "Hf's_neighbours_in_the_pure_crystal": [{"to": "1 O", "distance_Å": 2.03, "stretching_constant_eV_per_Å2": 7.2}, {"to": "1 O", "distance_Å": 2.04, "stretching_constant_eV_per_Å2": 6.7}, {"to": "2 O", "distance_Å": 2.13, "stretching_constant_eV_per_Å2": 4.1}, {"to": "1 O", "distance_Å": 2.15, "stretching_constant_eV_per_Å2": 3.5}, {"to": "1 O", "distance_Å": 2.22, "stretching_constant_eV_per_Å2": 0.3}, {"to": "1 O", "distance_Å": 2.22, "stretching_constant_eV_per_Å2": 1.7}], "principal_stiffnesses_against_moving_that_atom_alone_eV_per_Å2": {"Fe": [9.3, 11.8, 12.1], "Hf in the pure crystal": [23.0, 24.4, 24.5]}}}, "agreement": "At 300 K, 1e20 of these defects per cm³ lower the mean conductivity by 11% in r²SCAN, 12% in HSE06 and 11% in PBEsol. So the methods agree closely on the added resistivity, whose largest value is 1.14 times the smallest. Beside that of the Hf that it replaces, the guest's mean stiffness is 51% lower in r²SCAN, 50% lower in HSE06 and 54% lower in PBEsol. In every method the change of the bonds alone scatters more than that of mass. The lowest resonance is at 8.1 THz in r²SCAN, 7.5 THz in HSE06 and 7.9 THz in PBEsol.", "structure": {"host": {"cell_in_Å": {"r²SCAN": {"a": 5.09, "b": 5.158, "c": 5.266, "β": 99.473}, "HSE06": {"a": 5.091, "b": 5.147, "c": 5.263, "β": 99.523}, "PBEsol": {"a": 5.075, "b": 5.156, "c": 5.243, "β": 99.625}}, "sites_in_r²SCAN": [["Hf", "4e", 0.2237, 0.0417, 0.2922], ["O", "4e", 0.0523, 0.7422, 0.5209], ["O", "4e", 0.4295, 0.1655, 0.6568]], "starting_structure": "a measured one from the Crystallography Open Database"}, "the_guest's_place_in_r²SCAN_as_fractions_of_the_cell": [0.244, 0.04, 0.298], "nearby_atoms_in_r²SCAN_in_Å_from_the_guest_with_x_along_a_and_y_in_the_plane_of_a_and_b": [["Fe", 0.0, 0.0, 0.0], ["O", 1.04, 1.5, -0.73], ["O", 1.63, -1.06, 0.23], ["O", 0.64, 0.64, 1.87], ["O", -0.73, -1.42, -1.44], ["O", -1.66, 1.11, 0.94], ["O", -1.18, -1.57, 1.17], ["O", -1.29, 1.1, -1.72], ["Hf", 2.34, -0.42, 2.11], ["Hf", -0.52, 2.13, 2.54], ["Hf", 0.32, 2.13, -2.61], ["Hf", -2.26, -2.53, -0.46], ["Hf", -2.69, -0.42, 2.1], ["Hf", -2.27, 2.54, -0.47]]}, "notes": {"on all the methods": ["These values are for this defect alone, spread at random, with no clusters or precipitates. The higher concentrations may be far more than the crystal can dissolve.", "A charged defect comes with free carriers or with other defects that balance its charge, and their own scattering is left out, as is any heat that carriers conduct. For a shallow dopant, the free carriers can scatter more than the dopant does.", "The charge's pull on the ions is included only within the supercell. In 16 tests in r²SCAN, carrying it on to 11 Å by Coulomb's law typically raised the added resistivity by about 10% (from −4 to +21%), so it's probably a little low here, unless other charges screen that pull. The rates at the lowest frequencies typically rose by half, and at most nearly threefold, while some others fell. In 56 more tests it moved the lowest resonance by over 10% in about a tenth, and at most by a factor of two.", "Scattering by the defect's spin, or by its hopping between equivalent distortions, is left out.", "Spin–orbit coupling is left out.", "In r²SCAN, the added resistivity at 1e20 per cm³ changes by 0.74% without the finest mesh of wavevectors, by relaxation times, and by 1.1% if the second neighbours' own force constants come from the strain alone.", "One of the pure crystal's shear moduli can be found from its long waves in two ways, which elasticity requires to agree. As speeds of sound, they differ by 9% in r²SCAN, probably from errors in the supercell's most distant force constants. ", "The fit of r²SCAN's third-order constants leaves 9.4% of the cubic forces unexplained, against 3 to 6% in most of our crystals, so the pure crystal's scattering is less sure.", "The pure crystal's own force constants and scattering rates were calculated once beforehand, in 731 core-hours, which the runs below leave out.", "VASP prints its BRMIX warning once in a charged cell's first, rough run, since that starts from neutral atoms' density. That one is harmless."]}, "run_times": ["r²SCAN relaxation in VASP, 2 runs (72 atoms): 368 to 1,550 s each on 16 vCPUs (AMD EPYC).", "r²SCAN force constants in VASP, 7 runs (72 atoms): 1,458 to 2,284 s each on 16 vCPUs (AMD EPYC).", "the change in the force constants, and the supercell's stability, 4 runs: 1 to 3 s each on 4 vCPUs (AMD EPYC).", "r²SCAN relaxation in VASP (144 atoms): 2,732 s on 32 vCPUs (AMD EPYC).", "r²SCAN force constants in VASP, 8 runs (144 atoms): 2,951 to 5,695 s each on 32 vCPUs (AMD EPYC, Intel Xeon).", "the T-matrix, and the Boltzmann equation in phono3py, 3 runs: 175 to 179 s each on 16 vCPUs (Intel Xeon).", "the scattering's phase shifts, for any resonances, 3 runs: 66 to 68 s each on 16 vCPUs (Intel Xeon).", "HSE06 relaxation in VASP (72 atoms): 1,294 s on 32 vCPUs (Intel Xeon).", "HSE06 single point, with the orbitals' phases, in VASP (72 atoms): 643 s on 32 vCPUs (Intel Xeon).", "HSE06 force constants in VASP, 8 runs (72 atoms): 1,980 to 2,910 s each on 32 vCPUs (AMD EPYC, Intel Xeon).", "PBEsol relaxation in VASP (72 atoms): 418 s on 16 vCPUs (AMD EPYC).", "PBEsol force constants in VASP, 2 runs (72 atoms): 879 to 2,153 s each on 16 vCPUs (AMD EPYC)."]}